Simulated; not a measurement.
{"formula": "La2O2(SO4)", "space_group": "C2/c", "property": "relaxed structure and ground state", "method": {"name": "PBE+D3", "program": "dft", "in_general": "The crystal is relaxed with density functional theory in a plane-wave PAW code, using PBE+D3, with spin. That is PBE, a GGA functional, with the D3(BJ) correction for dispersion forces. DFT starts from a learned potential's guess (PET-MAD or PET-OMat) where that lies near the starting structure, and from the starting structure too where the guess goes far. A few collinear magnetic orders are tried wherever a moment survives, and the relaxation keeps the starting symmetry unless such an order lowers it. All this is at 0 K, for perfectly ordered crystals, without zero-point energy, spin–orbit coupling or a Hubbard U."}, "values": {"volume_Å3_per_atom": 13.73, "density_g_per_cm3": 5.45, "formation_energy_eV_per_atom": -2.792, "band_gap_eV": 4.75, "least_direct_gap_eV": 4.93, "magnetic_order": "none"}, "structure": {"cell": {"a": 14.376, "b": 4.288, "c": 8.388, "beta": 107.1}, "sites": [["La", "8f", 0.1675, 0.0057, 0.0837], ["S", "4e", 0, 0.4424, 0.25], ["O", "8f", 0.0009, 0.2374, 0.3954], ["O", "8f", 0.0898, 0.3642, 0.7937], ["O", "8f", 0.2472, 0.4866, 0.6236]], "relaxed_in": "PBE+D3", "starting_structure": "a calculated one from the Materials Project", "before_relaxation": {"space_group": "C2/c", "cell": {"a": 14.371, "b": 4.28, "c": 8.373, "beta": 107.07}, "sites": [["La", "8f", 0.1673, 0.0059, 0.0836], ["S", "4e", 0, 0.442, 0.25], ["O", "8f", 0.0009, 0.2387, 0.3939], ["O", "8f", 0.0887, 0.3661, 0.7932], ["O", "8f", 0.2473, 0.4868, 0.6236]]}}, "notes_on_the_results": {"notes": ["Relaxed La₂O₂(SO₄): space group C2/c, 18 atoms in the primitive cell, 13.73 Å³ per atom, 5.45 g/cm³", "Neighbours: La has 8 O at 2.38 to 2.83 Å [1 more O at 3.38 Å]. S has 4 O (2 at 1.49 and 2 at 1.50 Å). O1 has 1 S at 1.50 Å and 2 La at 2.66 and 2.67 Å. O2 has 1 S at 1.49 Å and 2 La at 2.82 and 2.83 Å. O3 has 4 La at 2.38 to 2.44 Å. The shortest La–La distance is 3.73 Å.", "Formation energy: −2.792 eV per atom, from double hcp La (space group P6_3/mmc), orthorhombic S₈ (space group Fddd) and O₂ molecules.", "Magnetism: no moments survive from a start with parallel spins.", "Band gap (PBE+D3): 4.75 eV, indirect, from a point near k = (0.55, 0.3, −0.4) to Γ. The least direct gap is 4.93 eV, at Γ. Here k is in the reciprocal axes of the conventional cell."]}, "run_times": {"this_calculation": ["PBE+D3 single point, 2 runs (18 atoms): 33 s (36 k-points, spin-polarised) and 50 s (200 k-points) on 4 vCPUs (Intel Xeon).", "PBE+D3 relaxation (18 atoms, 36 k-points, 6 steps): 26 s on 4 vCPUs (Intel Xeon).", "PBE+D3 single point with band energies (18 atoms, 36 k-points, bands at 99 k-points): 6 s on 16 vCPUs (AMD EPYC).", "PBE+D3 single point with band energies, 2 runs (18 atoms, 36 k-points): 26 s (bands at 15 k-points) and 30 s (bands at 35 k-points) on 4 vCPUs (Intel Xeon).", "s-dftd3, D3 dispersion energies at several volumes (18 atoms): 1 s on 4 vCPUs (AMD EPYC).", "Together these used 13 vCPU-minutes."]}}